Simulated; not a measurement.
{"material": "amorphous Si₅₃Y₂₄Zr₂₃ oxynitride with 30% N", "nominal_atomic_percent": {"N": 18.61, "O": 43.43, "Si": 20.12, "Y": 9.11, "Zr": 8.73}, "how_its_cells_were_made": "The learned potential PET-MAD-S 1.6 cooled 6 melts of about 101 atoms (starting temperature 3900 to 4400 K) at 85 to 96 K/ps, with its pressure corrected to DFT's, to 45% of their starting temperature, and then to 300 K in a few ps. VASP, in r²SCAN+rVV10 without spin, then relaxed each glass's atoms and volume at 0 K. Springs kept the hot anions from pairing. So fast a quench leaves more disorder than a real glass has, and the composition may really crystallise or unmix.", "cell": "Number 4 of 6. One cell's values scatter about the glass's.", "atoms_in_the_cell": {"N": 19, "O": 43, "Si": 20, "Y": 9, "Zr": 9}, "structure": {"method": "A learned potential's quench, last relaxed in r²SCAN+rVV10 by our DFT code.", "cubic_cell_side_angstrom": 10.773, "positions_angstrom": {"N": [[3.28, 4.3, 4.26], [9.08, 3.04, 2.28], [0.77, 3.67, 1.53], [3.19, 5.47, 8.9], [2.88, 9.09, 9.46], [1.12, 9.93, 4.51], [9.32, 9.42, 3.32], [5.37, 6.95, 8.12], [1.9, 1.85, 4.2], [4.78, 2.03, 4.66], [6.56, 2.39, 2.41], [8.23, 6.73, 4.2], [1.04, 3.73, 9.45], [2.17, 6.75, 0.45], [5.1, 4.05, 7.23], [5.46, 9.17, 0.35], [7.46, 3.99, 4.62], [3.82, 6.09, 6.19], [1.59, 4.46, 6.74]], "O": [[8.38, 7.42, 1.47], [7.92, 9.77, 9.12], [6.4, 8.49, 2.92], [0.58, 6.15, 8.46], [3.38, 10.18, 5.72], [9.47, 5.37, 6.26], [3.81, 8.35, 2.88], [10.26, 9.03, 0.71], [6.96, 0.56, 4.68], [7.8, 10.02, 1.37], [9.19, 4.86, 0.09], [0.61, 10.51, 9.94], [10.04, 2.29, 7.5], [0.61, 7.81, 2.89], [3.09, 1.65, 7.47], [6.57, 1.07, 10.76], [2.25, 1.74, 0.02], [7.71, 3.51, 7.67], [6.16, 1.61, 7.86], [7.87, 6.08, 8.81], [10.01, 2.07, 4.83], [5.27, 6.15, 3.73], [1.4, 6.16, 4.82], [5.34, 8.37, 5.18], [3.64, 2.06, 2.34], [1.98, 9.94, 1.39], [9.05, 2.28, 10.24], [5.21, 9.93, 7.55], [10.07, 8.39, 8.05], [7.69, 8.11, 7.09], [5.4, 0.05, 2.62], [2.0, 8.25, 6.67], [1.25, 10.74, 7.25], [8.69, 10.34, 6.62], [6.03, 3.74, 9.81], [7.42, 5.09, 2.12], [9.98, 5.53, 2.44], [10.18, 8.14, 5.39], [10.45, 0.7, 1.57], [3.19, 4.12, 0.43], [4.3, 0.78, 9.7], [6.88, 5.85, 6.26], [4.76, 6.34, 0.27]], "Si": [[6.98, 6.75, 7.65], [0.52, 10.35, 0.76], [6.2, 9.64, 1.75], [6.23, 3.25, 8.22], [10.75, 8.8, 3.99], [1.75, 9.78, 6.05], [3.33, 2.66, 3.82], [2.52, 5.18, 5.52], [7.61, 3.6, 2.97], [8.15, 5.45, 5.28], [5.98, 1.31, 3.61], [8.51, 6.29, 2.66], [3.34, 5.67, 10.6], [4.41, 5.54, 7.72], [9.01, 8.93, 1.78], [5.11, 7.74, 3.68], [8.72, 9.25, 7.82], [1.71, 3.26, 0.14], [1.67, 4.84, 8.4], [9.94, 4.22, 1.37]], "Y": [[7.79, 9.04, 4.93], [2.96, 10.53, 3.36], [8.37, 1.8, 6.3], [1.5, 5.98, 2.56], [4.72, 2.26, 0.47], [0.79, 8.07, 9.6], [1.01, 2.16, 6.41], [6.89, 5.69, 10.68], [9.53, 3.95, 8.82]], "Zr": [[5.3, 4.61, 5.11], [4.15, 8.26, 6.87], [0.19, 6.7, 6.47], [3.5, 8.43, 0.51], [2.4, 0.37, 9.13], [0.15, 1.99, 3.16], [5.98, 10.38, 9.48], [4.64, 0.98, 6.59], [8.32, 1.45, 0.92]]}}, "density": {"method": "The volume that VASP's r²SCAN+rVV10 gave after the learned potential's quench.", "known_error": "It was 4% from the measured density (root mean square) in 45 oxide glasses and dense films.", "g_per_cm3": 4.17}, "thermal_conductivity": {"method": "Calculated by the harmonic theory of Allen and Feldman, in r²SCAN+rVV10 without spin, by our plane-wave PAW DFT code. That relaxed the cell's atoms again at its volume, to 0.003 eV/Å, and found its force constants by perturbation theory, at 500 eV and Γ. They were interpolated to 4×4×4 wavevectors, with the long-ranged forces of the Born charges. A mode's diffusivity sums its couplings to the others by the heat flux, and we gave that sum's delta function a Gaussian's standard deviation of 1.3 meV, which is four spacings of the lower half of the modes. The modes have Bose–Einstein statistics, and the structure is frozen at every temperature. Anharmonicity, the long free paths of sound waves, any electrons' heat and a film's interfaces are left out.", "known_error": "It usually reads low, and it failed its check on films. For about 55 bulk oxide glasses at room temperature, it gave a median 0.8 of the measured value, and 0.65 to 1.1 for eight in ten. About a quarter of those were measured as diffusivities, which we multiplied by our own heat capacities. For 19 oxide and nitride films the median was 0.8 too, but that range was 0.5 to 1.6, and it predicted the changes between one laboratory's films no better than assuming none. In–Zn and In–Ga–Zn oxides read 0.45 to 0.75, and no oxide of Hf or Zr could be checked. Other temperatures are nearly unchecked, and the cold values can be much lower still, as Si₃N₄'s was at 100 K.", "at_300_k_w_per_m_k": 0.801, "along_x_y_and_z_at_300_k_w_per_m_k": [0.828, 0.776, 0.798], "by_temperature_w_per_m_k": {"100 K": 0.393, "150 K": 0.55, "200 K": 0.66, "250 K": 0.741, "300 K": 0.801, "400 K": 0.881, "500 K": 0.929, "600 K": 0.96}}, "dielectric_response": {"method": "Perturbation theory in r²SCAN+rVV10 by our DFT code, on a shifted 2×2×2 mesh, with the ions' part from the harmonic modes at Γ. One soft mode can dominate that part in a cell.", "known_error": "These weren't themselves checked against measurements. In 356 oxide cells both constants were a median 2% above those of a method in VASP, whose static constant erred by about 25% against measured oxides. That one was 1.6 to 1.8 times too high for five of nine films with much La or Zr, and only 0.4 to 0.6 of the four highest measured constants, those of Nb₂O₅, SrTa₂O₆, LaLuO₃ and a bismuth borate.", "electronic_dielectric_constant": 3.93, "static_dielectric_constant": 12.5, "mean_born_charges_e": {"N": -2.51, "O": -2.18, "Si": 3.25, "Y": 3.87, "Zr": 4.63}}, "run_times": ["r²SCAN+rVV10 relaxation, perturbation theory with a field and Allen–Feldman sums in our DFT code (100 atoms): 439 s on 16 vCPUs (AMD EPYC)."]}